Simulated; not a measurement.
{"formula": "Ag6ClF7", "space_group": "R3", "property": "refractive index and optical absorption", "method": {"name": "r²SCAN by independent particles, moved to HSE06's gap, without excitons, local fields, phonons or spin–orbit coupling", "program": "dft"}, "notes": ["Coordinates of k are in the reciprocal axes of the conventional cell.", "The remaining notes are on the crystal's structure and ground state.", "r²SCAN puts Cu's and Ag's filled d levels too high, so such a compound's gap is typically 1 to 2 eV too narrow, and can close."], "caution": "Some of these results are doubtful; see the notes after them.", "values": {"refractive_index_at_589_nm": null, "onset_of_direct_absorption_at_1_per_μm_eV": null}, "structure": {"cell": {"a": 6.919, "c": 15.675}, "sites": [["Ag", "9b", 0.0039, 0.3151, 0], ["Ag", "9b", 0.0238, 0.6865, 0.1512], ["Cl", "3a", 0, 0, 0.4019], ["F", "3a", 0, 0, 0.0493], ["F", "9b", 0.029, 0.384, 0.5101], ["F", "9b", 0.0813, 0.6792, 0.3061]], "relaxed_in": "r²SCAN", "starting_structure": "a calculated one from the Alexandria database"}, "ground_state": {"method": "r²SCAN", "program": "dft", "energy_above_hull_meV_per_atom": 40, "magnetic_order": "none"}, "notes_on_the_results": {"notes": ["The unshifted direct gap is under 0.15 eV. The dipoles grow as one over that gap, and a shift doesn't shrink them, so the absorption near the edge can be far too high. So none of the figures in these notes is given as a value.", "Optical spectrum by independent particles, in the DFT code with r²SCAN, without excitons, local fields, phonons or spin–orbit coupling. Every transition is moved up by 0.15 eV, which makes the least direct gap 0.29 eV, as in HSE06. The band gap in HSE06 is 0.25 eV, and without phonons nothing is absorbed between the two.", "The transition across r²SCAN's least direct gap, at a point near k = (0.3, −0.27, 1.08), is weak: its Kane energy 2|p|²/m is 0.14 eV, as a mean over polarisations (0.21 across c and 0.00 along c). No transition at that point up to 3.0 eV higher has a mean Kane energy of 1 eV. But absorption is strong just above that gap, from transitions at other k-points, so this one doesn't describe the edge, which is given no Kane energy.", "Averaged over polarisations, absorption reaches 1 per μm (10⁴ cm⁻¹) at 0.29 eV, which is 0.04 eV above the band gap of 0.25 eV, and 10 per μm at 0.31 eV. At 589 nm (2.10 eV) it is 17 per μm.", "The polarisations' onsets lie close together: their spread, from where one reaches 1 per μm to where all do, is 0.03 eV.", "Up to 7 eV, the mean ε₂, smoothed by 0.1 eV, has a peak of 96 at 0.4 eV.", "With the ions held, the mean permittivity is 55.89 in the static limit, for a long-wave index of 7.48 and a birefringence of 5.852. At 589 nm the mean refractive index is 0.75 (0.56 across c and 1.45 along c), with a birefringence of 0.890. That photon's energy lies above the direct gap, so the index there is the real part of a complex one, and can change fast with the wavelength. The mean index rises by 0.2043 from 656 to 486 nm, for an Abbe number of -1.2, which doesn't count, since the crystal absorbs at or near those wavelengths.", "Sunlight (AM1.5G) offers 69.0 mA/cm² above the band gap of 0.25 eV, of which a film 500 nm thick on a mirror, with no reflection at its front, absorbs 68.7. With only the radiative loss of a perfect absorber with that gap, the film's efficiency would be 2.9%.", "The shift exceeds the gap that it corrects, so the strength of the absorption near the edge is uncertain.", "The remaining notes are on the crystal's structure and ground state.", "Started from a learned potential's guess instead, DFT relaxes the crystal into another form, with space group R3 and 16.21 Å³ per atom, which is 9 meV per atom lower, and which the energy above the hull doesn't count."], "on_the_method": {"known_error": "Our tests don't cover a spectrum that fails its checks."}}, "run_times": {"this_property": ["HSE06 single point with band energies, 4 runs (14 atoms, 4×4×4 k-mesh): from 55 s (bands at 1 k-point) to 91 s (bands at 3 k-points) on 16 vCPUs, summing to 4.5 min.", "HSE06 single point (14 atoms, 4×4×4 k-mesh): 37 s on 16 vCPUs (Intel Xeon).", "r²SCAN single point with independent-particle optics (14 atoms, 162 k-points, 131 bands, k·p interpolation between the k-points): 44 s on 4 vCPUs (AMD EPYC).", "r²SCAN single point with independent-particle optics (14 atoms, 162 k-points, 1 k-point for the optics, 17 empty bands): 26 s on 4 vCPUs (AMD EPYC).", "Together these used 87 vCPU-minutes."]}}